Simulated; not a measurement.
{"title": "H(g) + SiH₂Cl* → SiH₂* + HCl(g), at a surface Si atom at a step's edge on otherwise H-covered 4H-SiC(000-1) with bilayer steps", "sort": "abstraction by a radical", "process": "epitaxy on 4H-SiC from the vapour, or its doping, pretreatment or contamination", "equation": "H(g) + SiH₂Cl* → SiH₂* + HCl(g)", "surface": "H-covered 4H-SiC(000-1) with bilayer steps: the face that ends in C, with a strip of the top bilayer, four zigzag chains wide, that runs along ⟨11-20⟩ and repeats every eight. The slab is two atomic layers thinner between the strips. The site is at the edge that ends in atoms with one dangling bond each. At the other edge, a top atom of Si is bonded to the lower terrace, and one of C bears two H. The terraces are far narrower than an off-axis wafer's, and only one of the polytype's two sorts of bilayer is on top. Each dangling bond bears H, except at the reacting site. The site is two neighbouring atoms of a step's edge (Si and Si), of which the first bears SiH₂Cl and the second H. The step takes place at the first of those two atoms. In the equation, * marks a group on the surface.", "molecules": ["atomic hydrogen"], "series": [{"series": "abstraction by a radical, as the face changes (reaction: H(g) + SiH₂Cl* → SiH₂* + HCl(g); crystal: 4H-SiC; cover of the other sites: H; other atom's group: H)", "what_changes": "the face", "here": "(000-1) with bilayer steps, at a surface Si atom at a step's edge"}, {"series": "abstraction by a radical, as the reaction changes (crystal: 4H-SiC; face: (000-1) with bilayer steps; cover of the other sites: H; other atom's group: H; at a surface Si atom at a step's edge)", "what_changes": "the reaction", "here": "H(g) + SiH₂Cl* → SiH₂* + HCl(g)"}], "method": {"slab": "The slab has 6 atomic layers, and was built at the bulk's r²SCAN+rVV10 lattice constants. Its lowest two layers are held, as is the underside's ending of H. The top's reconstruction and cover were chosen, and weren't tested against others. For this record DFT relaxed all but the 96 held atoms of the slab's 235 (Si₈₁C₈₀H₇₃Cl), in a periodic cell of 12.30 by 21.30 Å at 90° (2.62 nm²) that is 25 Å high.", "dft": "Plane-wave PAW DFT in our DFT code, with a cutoff of 510 eV (around which the plane waves fade out), the single k-point (0.25, 0.25), Gaussian smearing of 0.02 eV and a dipole correction. Each gas is one molecule in a box, at the same cutoff. Structures were converged on r²SCAN+rVV10's own forces, to 0.03 eV/Å unless a doubt says otherwise, by our optimiser, in which a learned potential only chooses the next point. Each energy is then a single point with a search for lower electronic states, magnetic ones included. The values in HSE06-D3(BJ), rev-vdW-DF2, RPBE and ωB97M-V are such single points on r²SCAN+rVV10's structures, and not those methods' own minima or saddles. RPBE has no dispersion term, so can put a state that dispersion binds, as it does a large adsorbed molecule, far too high.", "search": "Paths were searched with the potential PET-MAD (PET-MAD-S 1.6, learned from r²SCAN without spin), with D3(BJ) added. From 1 choice of reacting atoms it relaxed 100 poses with the bonds half made, tried to climb from 6 of them to saddles, and drove the bonds from 10 other starts, and found 15 paths, repeats included. 2 of the lowest paths were then tried in DFT. The record gives one that runs downhill from the gas if there is one, and otherwise the lowest, preferring those without side reactions. Each saddle has a negative curvature in DFT, and was followed down on both sides. A lower path, or another reaction altogether, may exist. Any barrier between the gas and the path's start wasn't searched for in DFT.", "clusters": "A value “on a cluster” is the slab's in HSE06-D3(BJ), plus the named method's less HSE06-D3(BJ)'s on H6ClSi2, which is cut from each structure around the reacting atoms, with H on its 3 cut bonds. A gas is its own cluster. Those runs are our DFT code's, all-electron and scalar-relativistic, with the functionals in x2c-TZVPPall with added diffuse functions, and with no counterpoise correction. CCSD(T) is on restricted Hartree–Fock orbitals, with a frozen core and frozen natural orbitals, in x2c-TZVPPall, and MP2 adds the step to x2c-QZVPPall with diffuse functions, without extrapolating. Whatever the cluster leaves out, such as most of a molecule's binding by dispersion, stays the hybrid's. As a test of the cut, the change from r²SCAN+rVV10 to HSE06-D3(BJ) in the barrier differs by 0.01 eV between cluster and slab, or 2% of that value.", "zero_point_terms": "They are harmonic, from the vibrations of 6 atoms at and around the reacting bonds, with all the others held. Each is for r²SCAN+rVV10's own states, and needn't suit a method whose value is between others.", "warnings": "The optimiser's points go through the program's interface for dynamics, which can warn of a trajectory's energy whenever the search jumps to an unrelated structure. A real change of electronic state at a given structure shows against its single point, and is then listed as a doubt."}, "known_errors": ["This sort of step missed our check against measurements. Against 3 measured activation energies for an H atom to take hydrogen from silicon or diamond, with zero-point terms added and the lowest of our mechanisms for each, r²SCAN+rVV10 was off by 0.15 eV on average (131% of their mean size), and too low in each. Most of that error is diamond's, as silicon has almost no barrier.", "In 94 random steps of this kind, a second search with two to four times the tries found a path more than 0.1 eV lower, or one with no barrier, in 6, where barriers averaged 1.0 eV. Six slower ones hadn't ended, and neither search can find a mechanism that wasn't among its routes.", "On our structures, mostly of non-metals, VASP's single points repeated 133 of r²SCAN+rVV10's barriers to 0.008 eV on average (1% of their mean size), and 159 reaction energies to 0.012 eV (1%). A finer k-mesh moved such values by under 0.01 eV on average (under 1%), and by 0.17 eV at most.", "Energies are electronic ones, extrapolated to no smearing, with no zero-point, thermal or entropy terms and no spin–orbit coupling. They hold for this slab and coverage, and the slab's size wasn't varied for this case."], "reacting_bonds": {"site_and_mechanism": "the radical bonds to the Cl atom", "bonds_to_form": ["H236–Cl233"], "bonds_to_break": ["Si232–Cl233"]}, "outcome": "One saddle was found on the path.", "values": [{"quantity": "barrier", "definition": "The energy of the saddle less that of intermediate 1.", "eV": {"r²SCAN+rVV10": 0.37, "CCSD(T) on a cluster": 0.72, "HSE06-D3(BJ)": 0.5, "rev-vdW-DF2": 0.23, "RPBE": 0.32, "ωB97M-V": null, "ωB97M-V on a cluster": 0.71}, "agreement": "The slab's 3 methods with dispersion span 0.27 eV, or 73% of r²SCAN+rVV10's value.", "zero_point_term_to_add_eV": {"r²SCAN+rVV10": 0.02}}, {"quantity": "saddle's energy from the gas", "definition": "The energy of the saddle less that of the reactants apart. It's negative where the saddle lies below the gas's level.", "eV": {"r²SCAN+rVV10": 0.35, "CCSD(T) on a cluster": 0.72, "HSE06-D3(BJ)": 0.5, "rev-vdW-DF2": 0.21, "RPBE": 0.34, "ωB97M-V": null, "ωB97M-V on a cluster": 0.74}, "agreement": "The slab's 3 methods with dispersion agree on the sign, and span 0.29 eV, or 83% of r²SCAN+rVV10's value. RPBE, without dispersion, has the same sign as r²SCAN+rVV10.", "zero_point_term_to_add_eV": {"r²SCAN+rVV10": 0.03}}, {"quantity": "reverse barrier", "definition": "The energy of the saddle less that of the path's end.", "eV": {"r²SCAN+rVV10": 0.4, "CCSD(T) on a cluster": 0.74, "HSE06-D3(BJ)": 0.53, "rev-vdW-DF2": 0.37, "RPBE": 0.48, "ωB97M-V": null, "ωB97M-V on a cluster": 0.68}, "agreement": "The slab's 3 methods with dispersion span 0.16 eV, or 40% of r²SCAN+rVV10's value.", "zero_point_term_to_add_eV": {"r²SCAN+rVV10": -0.08}}, {"quantity": "adsorption energy", "definition": "The energy of intermediate 1 less that of the reactants apart. It's negative where the gas binds, before it reacts. Only places near the reacting sites were searched.", "eV": {"r²SCAN+rVV10": -0.02, "CCSD(T) on a cluster": 0.0, "HSE06-D3(BJ)": 0.0, "rev-vdW-DF2": -0.03, "RPBE": 0.02, "ωB97M-V": null, "ωB97M-V on a cluster": 0.03}, "agreement": "The slab's 3 methods with dispersion span 0.03 eV.", "zero_point_term_to_add_eV": {"r²SCAN+rVV10": 0.01}}, {"quantity": "reaction energy", "definition": "The energy of the products apart less that of the reactants apart. It's negative where the step releases energy. The surface after was relaxed from this path's end, and may not be in its lowest form.", "eV": {"r²SCAN+rVV10": 0.06, "CCSD(T) on a cluster": 0.1, "HSE06-D3(BJ)": 0.11, "rev-vdW-DF2": -0.04, "RPBE": -0.18, "ωB97M-V": null, "ωB97M-V on a cluster": 0.18}, "agreement": "The slab's 3 methods with dispersion disagree on the sign, and span 0.15 eV. RPBE, without dispersion, has the opposite sign to r²SCAN+rVV10.", "zero_point_term_to_add_eV": {"r²SCAN+rVV10": 0.08}}, {"quantity": "reaction energy before anything leaves", "definition": "The energy of the path's end less that of the reactants apart.", "eV": {"r²SCAN+rVV10": -0.05, "CCSD(T) on a cluster": -0.02, "HSE06-D3(BJ)": -0.03, "rev-vdW-DF2": -0.16, "RPBE": -0.14, "ωB97M-V": null, "ωB97M-V on a cluster": 0.06}, "agreement": "The slab's 3 methods with dispersion agree on the sign, and span 0.13 eV. RPBE, without dispersion, has the same sign as r²SCAN+rVV10. ωB97M-V on a cluster has the opposite sign to r²SCAN+rVV10.", "zero_point_term_to_add_eV": {"r²SCAN+rVV10": 0.11}}, {"quantity": "desorption energy of what leaves", "definition": "The energy of the products apart less that of the path's end. It includes the surface's relaxation afterwards, and no barrier to it was searched for.", "eV": {"r²SCAN+rVV10": 0.11, "CCSD(T) on a cluster": 0.12, "HSE06-D3(BJ)": 0.14, "rev-vdW-DF2": 0.12, "RPBE": -0.04, "ωB97M-V": null, "ωB97M-V on a cluster": 0.12}, "agreement": "The slab's 3 methods with dispersion agree on the sign, and span 0.03 eV, or 27% of r²SCAN+rVV10's value. RPBE, without dispersion, has the opposite sign to r²SCAN+rVV10.", "zero_point_term_to_add_eV": {"r²SCAN+rVV10": -0.02}}], "rate_constants": {"about": "log₁₀ of rates in s⁻¹ over one saddle at one site, by harmonic transition-state theory. Each takes its method's energies, and r²SCAN+rVV10's quantum vibrations of the atoms that the zero-point terms cover, with those under 50 cm⁻¹ raised to that. The spread is that of the methods with dispersion. It isn't the whole error, since tunnelling, other paths, anharmonic motion and the other atoms' entropy are left out. None is given where a barrier is too low for the theory, or from a molecule that the method binds by under 3kT. They haven't been checked against measurements, and aren't rates of growth or etching.", "tables": [{"of": "From the gas over the saddle. It's for a free site and an ideal gas at 1 Torr, and holds while adsorbed molecules mostly desorb again. None is given where they would mostly fill the site.", "rates": [{"celsius": 1100, "log10_per_second": {"r²SCAN+rVV10": 4.3, "CCSD(T) on a cluster": 2.9, "HSE06-D3(BJ)": 3.7, "rev-vdW-DF2": 4.8, "RPBE": 4.3, "ωB97M-V on a cluster": 2.9}, "spread_in_decades": 1.9}, {"celsius": 1350, "log10_per_second": {"r²SCAN+rVV10": 4.5, "CCSD(T) on a cluster": 3.4, "HSE06-D3(BJ)": 4.1, "rev-vdW-DF2": 5.0, "RPBE": 4.5, "ωB97M-V on a cluster": 3.3}, "spread_in_decades": 1.7}, {"celsius": 1600, "log10_per_second": {"r²SCAN+rVV10": 4.7, "CCSD(T) on a cluster": 3.7, "HSE06-D3(BJ)": 4.3, "rev-vdW-DF2": 5.1, "RPBE": 4.7, "ωB97M-V on a cluster": 3.7}, "spread_in_decades": 1.4}]}]}, "notes": ["Where two minima follow each other on the path, the saddle between them wasn't located. They can differ in conformation or in bonding.", "In the potential, 10 of the 15 paths that were found reached the product with no saddle.", "ωB97M-V gave no energy for intermediate 1, the saddle, the path's end and the surface after the step. Its calculation crashed, or ran out of time or memory."], "states": {"about": "All of these are r²SCAN+rVV10's, unless a key names another method. An atom's number is its place in the cell, and a bonded neighbour is any atom within about 1.3 times the sum of the covalent radii, which at a saddle can be a mere contact. Energies count from the surface before the step, with any arriving gas far away. An imaginary wavenumber is from DFT's curvature along a direction that the optimiser's model gave, so its size is a lower limit. Stiff vibrations are the harmonic ones above 1300 cm⁻¹, of the atoms around the reacting bonds alone. Atoms' moments are Hirshfeld's. A slab's gap and edges are those of the whole thin slab at its k-points, surface states and underside included, so they aren't the material's own. Those points omit Γ, so they can overstate even the slab's gap, and serve only to compare states. Where a molecule has no bound empty level, its LUMO is a state of its box. The dipole is the whole cell's, and is positive where its positive end is on top.", "in_order": [{"state": "the surface before the step", "is": "a minimum", "lengths_Å": {"Si232–Cl233": 2.09}, "stiff_vibrations_per_cm": [2198, 2204], "bonded_neighbours_Å": {"Si232": "H234 1.49, H235 1.49, Cl233 2.09, Si19 2.39", "Cl233": "Si232 2.09"}, "bader_charges_e": {"Si232": 1.81, "Cl233": -0.79}, "gap_eV": {"r²SCAN+rVV10": 3.28, "HSE06-D3(BJ)": 3.88}, "band_edges_from_the_vacuum_eV": {"r²SCAN+rVV10": {"highest_filled": -4.79, "lowest_empty": -1.51}, "HSE06-D3(BJ)": {"highest_filled": -5.19, "lowest_empty": -1.31}}, "dipole_e_Å": 2.13}, {"state": "the arriving gas", "is": "an atom of H", "bonded_neighbours_Å": {"H236": "none"}, "bader_charges_e": {"H236": 0.0}, "moments_muB": {"molecule": 1.0, "H236": 1.0}}, {"state": "the path's start", "is": "a minimum", "energy_eV": -0.02, "lengths_Å": {"H236–Cl233": 2.97, "Si232–Cl233": 2.09}}, {"state": "intermediate 1", "is": "a minimum", "energy_eV": -0.02, "lengths_Å": {"H236–Cl233": 2.99, "Si232–Cl233": 2.09}, "stiff_vibrations_per_cm": [2197, 2203], "bonded_neighbours_Å": {"Si232": "H235 1.49, H234 1.49, Cl233 2.09, Si19 2.39", "Cl233": "Si232 2.09", "H236": "none"}, "bader_charges_e": {"Si232": 1.81, "Cl233": -0.79, "H236": 0.0}, "moments_muB": {"cell": 1.0, "H236": 0.96}, "gap_eV": {"r²SCAN+rVV10": 2.75, "HSE06-D3(BJ)": 3.88}, "dipole_e_Å": 2.1}, {"state": "the saddle", "is": "a saddle", "energy_eV": 0.35, "lengths_Å": {"H236–Cl233": 1.55, "Si232–Cl233": 2.36}, "angles_deg": {"Si232–Cl233–H236": 171}, "imaginary_wavenumber_per_cm": 461, "stiff_vibrations_per_cm": [2192, 2207], "bonded_neighbours_Å": {"Si232": "H234 1.49, H235 1.49, Cl233 2.36, Si19 2.38", "Cl233": "H236 1.55, Si232 2.36", "H236": "Cl233 1.55"}, "bader_charges_e": {"Si232": 1.44, "Cl233": -0.55, "H236": 0.07}, "moments_muB": {"cell": 1.0, "H236": 0.42, "Si232": 0.29, "Cl233": 0.18}, "gap_eV": {"r²SCAN+rVV10": 1.96, "HSE06-D3(BJ)": 2.29}, "dipole_e_Å": 2.1}, {"state": "the path's end", "is": "a minimum", "energy_eV": -0.05, "lengths_Å": {"H236–Cl233": 1.28, "Si232–Cl233": 3.78}, "stiff_vibrations_per_cm": [2178, 2195, 2921], "bonded_neighbours_Å": {"Si232": "H235 1.49, H234 1.49, Si19 2.36", "Cl233": "H236 1.28", "H236": "Cl233 1.28"}, "bader_charges_e": {"Si232": 1.06, "Cl233": -0.3, "H236": 0.28}, "moments_muB": {"cell": 1.0, "Si232": 0.71}, "gap_eV": {"r²SCAN+rVV10": 2.03, "HSE06-D3(BJ)": 2.42}, "dipole_e_Å": 2.54}, {"state": "the surface after the step", "is": "a minimum", "stiff_vibrations_per_cm": [2174, 2191], "bonded_neighbours_Å": {"Si232": "H234 1.49, H235 1.49, Si19 2.37"}, "bader_charges_e": {"Si232": 1.06}, "moments_muB": {"cell": 1.0, "Si232": 0.74}, "gap_eV": {"r²SCAN+rVV10": 2.09, "HSE06-D3(BJ)": 2.5}, "band_edges_from_the_vacuum_eV": {"r²SCAN+rVV10": {"highest_filled": -4.61, "lowest_empty": -2.52}, "HSE06-D3(BJ)": {"highest_filled": -4.87, "lowest_empty": -2.38}}, "dipole_e_Å": 2.37}, {"state": "the leaving gas", "is": "a molecule of HCl", "lengths_Å": {"H236–Cl233": 1.28}, "stiff_vibrations_per_cm": [2973], "bonded_neighbours_Å": {"Cl233": "H236 1.28", "H236": "Cl233 1.28"}, "bader_charges_e": {"Cl233": -0.29, "H236": 0.29}, "homo_lumo_gap_eV": {"r²SCAN+rVV10": 7.77, "HSE06-D3(BJ)": 8.29}}]}, "structures": {"about": "Positions in Å of the reacting groups and the atoms that hold them, with the vacuum along +z. The slab is periodic in its plane, so two bonded atoms may be printed a cell apart. The minima and saddles are r²SCAN+rVV10's.", "the path's start": "Si19 6.15 8.87 12.54; Si232 6.15 6.86 13.83; Cl233 6.09 7.63 15.78; H234 4.98 5.95 13.74; H235 7.36 6.00 13.79; H236 5.64 7.49 18.71", "the saddle": "Si19 6.15 8.87 12.54; Si232 6.14 6.87 13.83; Cl233 6.06 7.77 16.01; H234 4.96 5.97 13.83; H235 7.36 6.01 13.88; H236 5.98 8.11 17.52", "the path's end": "Si19 6.15 8.86 12.56; Si232 6.15 6.88 13.85; Cl233 6.15 9.28 16.77; H234 4.95 6.01 13.92; H235 7.35 6.01 13.92; H236 6.14 10.07 17.78"}, "run_times": ["relaxations with the learned potential PET-MAD and D3(BJ) (235 atoms): 95 s on 8 vCPUs (AMD EPYC).", "search for the step's paths with the learned potential PET-MAD and D3(BJ) (236 atoms): 1,875 s on 16 vCPUs (AMD EPYC).", "r²SCAN+rVV10 relaxation in our DFT code, with the learned potential PET-MAD choosing the steps, 3 runs (234 to 236 atoms): 203 to 1,023 s each on 16 vCPUs (AMD EPYC, Intel Xeon).", "r²SCAN+rVV10 single point in our DFT code, with a search for lower electronic states, 7 runs (234 to 236 atoms): 201 to 605 s each on 16 vCPUs (AMD EPYC).", "r²SCAN+rVV10 relaxation of a molecule in our DFT code, with the learned potential PET-MAD choosing the steps, 2 runs (1 to 2 atoms): 16 to 35 s each on 8 vCPUs (AMD EPYC).", "r²SCAN+rVV10 single point of a molecule in our DFT code, with a search for lower electronic states, 2 runs (1 to 2 atoms): 12 to 34 s each on 8 vCPUs (AMD EPYC).", "r²SCAN+rVV10 search for saddles and their ends in our DFT code, with the learned potential PET-MAD choosing the steps (236 atoms): 18,046 s on 16 vCPUs (AMD EPYC).", "rev-vdW-DF2 single point of a molecule in our DFT code, with a search for lower electronic states, 2 runs (1 to 2 atoms): 10 to 19 s each on 8 vCPUs (AMD EPYC, Intel Xeon).", "RPBE single point of a molecule in our DFT code, with a search for lower electronic states, 2 runs (1 to 2 atoms): 7 to 12 s each on 8 vCPUs (AMD EPYC, Intel Xeon).", "HSE06-D3(BJ) single point of a molecule in our DFT code, with a search for lower electronic states, 2 runs (1 to 2 atoms): 8 to 19 s each on 8 vCPUs (AMD EPYC, Intel Xeon).", "ωB97M-V single point of a molecule in our DFT code, with a search for lower electronic states, 2 runs (1 to 2 atoms): 18 to 51 s each on 8 vCPUs (AMD EPYC, Intel Xeon).", "rev-vdW-DF2 single point in our DFT code, with a search for lower electronic states (235 atoms): 99 s on 16 vCPUs (AMD EPYC).", "RPBE single point in our DFT code, with a search for lower electronic states (235 atoms): 122 s on 16 vCPUs (AMD EPYC).", "HSE06-D3(BJ) single point in our DFT code, with a search for lower electronic states (235 atoms): 25 s on one H200.", "ωB97M-V single point in our DFT code, with a search for lower electronic states (235 atoms): 86 s on one H200.", "rev-vdW-DF2 single points on 4 structures in our DFT code, with a search for lower electronic states (236 atoms): 898 s on 16 vCPUs (AMD EPYC).", "RPBE single points on 4 structures in our DFT code, with a search for lower electronic states (236 atoms): 447 s on 16 vCPUs (AMD EPYC).", "HSE06-D3(BJ) single points on 4 structures in our DFT code, with a search for lower electronic states (236 atoms): 91 s on one H200.", "a run of our DFT code that needed more memory (234 atoms): 3,460 s on 16 vCPUs (Intel Xeon).", "a run of our DFT code that needed more memory (236 atoms): 43,797 s on 32 vCPUs (Intel Xeon).", "r²SCAN+rVV10 force constants by finite differences in our DFT code, 5 runs (234 to 236 atoms): 459 to 7,143 s each on 16 vCPUs (AMD EPYC, Intel Xeon).", "r²SCAN+rVV10 force constants by finite differences in our DFT code, 2 runs (1 to 2 atoms): 24 to 60 s each on 8 vCPUs (AMD EPYC, Intel Xeon).", "single points of a molecule or a capped cluster in HSE06-D3(BJ), ωB97M-V, r²SCAN+rVV10, in a triple-zeta basis, in our DFT code, 7 runs (1 to 9 atoms): 3 to 6 s each on 8 vCPUs (AMD EPYC).", "CCSD(T) of a molecule or a capped cluster in a triple-zeta basis, with MP2 in a quadruple-zeta one, in our DFT code, 7 runs (1 to 9 atoms): 2 to 42 s each on 8 vCPUs (AMD EPYC)."]}